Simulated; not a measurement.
{"reaction": "[AsO₃(OH)]²⁻ + 2 H⁺ + 2 e⁻ ⇌ [AsO₂(OH)]²⁻ + H₂O", "what": "Reduction of As(V) with only water's ligands, at a net charge of −2, to As(III), with a proton for each electron", "about": "An equilibrium in water at 25 °C and infinite dilution, of the sort that decides what wet etches, cleans and polishes dissolve and keep in solution. A complex here has one central atom, and is given in its lowest form found, with whatever number of bound waters that has. Ions and ligands are crossed to fill series, so many of these species would really precipitate, polymerise or react further, or form too slowly to be seen, and none of that is considered.", "series": ["Reduction of M(V) with only water's ligands, at a net charge of −2, to M(III), with a proton for each electron", "Reduction of As(V) with only water's ligands, at a net charge of q, to As(III), with a proton for each electron"], "method": {"solvent": "There are two models of the water, both inside a continuum. The fuller one gives each solute 12 explicit outer waters, beyond any that are bound to its centre. The other has no outer waters. The continuum has no hydrogen bonds, and hydrates small or highly charged ions too weakly, so without outer waters a reaction that neutralises charge is often too favourable by many powers of ten.", "structures": "The learned potential OrbMol-v2, with a cheap continuum and corrections from DFT, searched the number of bound waters, the donors, the protons' places, the shape and the conformation. The lowest forms were then relaxed in B3LYP-D4 by PySCF, in C-PCM water with SMD's radii, with def2-SVP on H to F, def2-TZVP on heavier atoms (less the main groups' f functions), and diffuse functions on N, chalcogens and halogens. They were ranked by their free energy in ωB97M-V, the main method, less 8 kJ/mol for each bound water, which is our estimate of its gain from outer waters. The lowest was given outer waters, as were any close second and any likely form with one or two more bound waters, which may last only among outer ones. The lowest of those was then taken, by that method and the potential's vibrations, or by DFT's own where those were in doubt. It's used in every method. The model with no outer waters uses the form from which that cluster was begun, which needn't be its own lowest. Except under its clusters, a species is described below as it is with no outer waters.", "outer_waters": "The learned potential searched about 250 arrangements of the outer waters on that form, and B3LYP-D4 relaxed the whole of the likeliest cluster in which the solute keeps its protons and ligands. Its vibrations are from one-sided differences of DFT's forces, less the potential's estimate of their anharmonic error. A solute X has the chemical potential of X(H₂O)₁₂, less that of (H₂O)₁₂ at a twelfth of the liquid's concentration. One minimum so stands for the liquid's many arrangements. Bound waters may come off as it relaxes, which leaves more than 12 outer ones, and those further ones are subtracted at water's own chemical potential. The solute's conformation isn't searched again among the waters, so it may keep an inner hydrogen bond that they would really open. A free ligand, or an ion with only water's ligands, usually has the mean of two or three independent searches. Any CCSD(T) value with outer waters is ωB97M-V's, plus what CCSD(T) changes in the reaction without them, in which each proton is for this counted as H₃O⁺ less H₂O. There is none if a species has another form among the waters.", "free_energies": "All methods share the terms for nuclear motion: a rigid rotor with B3LYP-D4's unscaled harmonic vibrations, from differences of its forces, with Grimme's free-rotor entropy for modes under about 100 cm⁻¹. Small imaginary wavenumbers, which waters' nearly free turns often give, count as real. The terms include the spin's multiplicity and the symmetry number, which for a complex and its clusters is that of its donors on the nearest ideal polyhedron, halved if it's chiral and its ligand isn't. A linear complex has the whole molecule's, if that is larger. Other forms, conformers and orbital degeneracy aren't counted. Solutes are at 1 mol/L, and water is the pure liquid.", "energies": "Final energies are single points by PySCF, in the def2-TZVPD basis with density fitting, in SMD's continuum of water at 25 °C, with SMD18's radii for Br and I and at least 2 Å for each metal. Elements past Kr have def2's scalar-relativistic core potentials, and there is no other relativity, no spin–orbit coupling and no counterpoise correction. The second continuum is C-PCM, with 1.2 times the van der Waals radii (1.32 Å for H, and at least 2.4 Å for metals) and no surface tensions. The values in a vacuum are on the same structures. There most ions with two or more negative charges don't bind their last electrons, which only the basis holds in. CCSD(T) is a composite estimate of its basis limit in a vacuum, with ωB97M-V's solvation energy added: Hartree–Fock in quadruple zeta, MP2's correlation extrapolated from triple and quadruple zeta (both by PySCF), and Psi4's DLPNO-CCSD(T) less its local MP2 in triple zeta, with its normal cut-offs, but for a tight one on pairs and looser ones on triples. The bases are jun-cc-pV(n+d)Z for H, B to F and Al to Cl, cc-pwCVnZ for the d block, and aug-cc-pwCVnZ less its highest diffuse shell for the heavier p block, with core potentials from Cu on. The d block's outer cores and the heavier p block's d shells are correlated, and other cores are frozen. On 14 small reactions of ours, the local approximation was 0.014 eV (0.6% of their mean size) from canonical CCSD(T) on average, and at most 0.04 eV (3%), and bound every complex a little too weakly.", "water": "With outer waters, a water molecule's chemical potential is the step from (H₂O)₁₂ to (H₂O)₁₃, by the means of about 16 searches of each. Without them, it's that of one molecule in the continuum, at 55.34 mol/L.", "electrons": "The electron is at the standard hydrogen electrode, with H₂ gas at 1 bar calculated in the same method.", "properties": "Charges, spins and Wiberg's bond orders are of ωB97M-V's orbitals in SMD, in intrinsic atomic orbitals that are built on the free atoms' Hartree–Fock orbitals. The frontier levels are that calculation's too, where the lowest empty one is often a diffuse state, and the dipole is about the centre of mass.", "tests": "Of 464 species that were searched again with twice the starts, 13 came out over 14 kJ/mol lower with outer waters, which is 2.5 powers of ten in a constant, and 13 as much higher. The largest fall was 25 kJ/mol. Of 925 searches of outer waters on ions that had several, 1 ended over 25 kJ/mol above their middle one, or the lower of two. Such a stray is left out, but wouldn't be noticed in a complex with a ligand, which nearly always has only one. In 189 reactions with no outer waters, ωB97M-V/def2-QZVPPD was 2.9 kJ/mol from the main method on average (4.2% of their free energies' mean size). In 189 reactions with no outer waters, ωB97M-V by Psi4 was 0.9 kJ/mol from the main method on average (1.3% of their free energies' mean size).", "runs": "The runs below include those on rival forms, whose warnings needn't apply to the forms that are used."}, "results": [{"model": "with 12 outer waters", "equation": "[AsO₃(OH)]²⁻ + 2 H⁺ + 2 e⁻ ⇌ [AsO₂(OH)]²⁻ + H₂O", "known_error": "Against 76 potentials that were measured, or follow from measured constants, ωB97M-V's values with 12 outer waters were 0.20 V off on average (34% of their mean size), with a mean error of +0.12. The other methods' average misses were: PBE0-D3(BJ) 0.19, r²SCAN-D4 0.31, CCSD(T) 0.08 (on 12). Between like-charged cases that differ only in the ion or the ligand, the 104 changes were off by 35% of their measured mean size, and 96% of the 83 of 0.2 V or more had the right sign. Within one oxidation state, the 46 changes were off by 14% of their measured mean size, and 100% of the 35 of 0.2 V or more had the right sign. The check of ωB97M-V, whose marks were 0.3 V, 50% and 85%, was passed. For the 2 with this case's charges, the mean error was −0.12. For the 4 with this ion, the mean error was −0.14. For the 47 with only water's ligands, the mean error was +0.14, with a standard deviation of 0.27.", "scatter": "Independent searches of one solute's outer waters scatter by about 6 kJ/mol, which here is a standard deviation of about 0.02 in the value.", "standard potential against the hydrogen electrode, in V": {"ωB97M-V": 0.1, "PBE0-D3(BJ)": 0.12, "r²SCAN-D4": 0.06, "CCSD(T)": 0.16}, "agreement": "The 4 methods agree in sign, and span 0.10, or 100% of ωB97M-V's value. They share the structures and the model of the water, whose errors aren't in that spread."}, {"model": "with no outer waters", "equation": "[AsO₃(OH)]²⁻ + 2 H⁺ + 2 e⁻ ⇌ [AsO₂(OH)]²⁻ + H₂O", "known_error": "Against 76 potentials that were measured, or follow from measured constants, ωB97M-V's values with no outer waters were 0.47 V off on average (83% of their mean size), with a mean error of +0.43. The other methods' average misses were: PBE0-D3(BJ) 0.36, r²SCAN-D4 0.27, LC-ωPBE-D3(BJ) 0.44, CCSD(T) 0.29 (on 12). Between like-charged cases that differ only in the ion or the ligand, the 104 changes were off by 29% of their measured mean size, and 99% of the 83 of 0.2 V or more had the right sign. Within one oxidation state, the 46 changes were off by 18% of their measured mean size, and 100% of the 35 of 0.2 V or more had the right sign. The check of ωB97M-V, whose marks were 0.3 V, 50% and 85%, was missed. For the 2 with this case's charges, the mean error was −0.19. For the 4 with this ion, the mean error was −0.11. For the 47 with only water's ligands, the mean error was +0.43, with a standard deviation of 0.37.", "standard potential against the hydrogen electrode, in V": {"ωB97M-V": 0.05, "PBE0-D3(BJ)": 0.04, "r²SCAN-D4": -0.02, "LC-ωPBE-D3(BJ)": -0.03, "CCSD(T)": 0.12}, "agreement": "The 5 methods differ in sign, and span 0.15. They share the structures and the model of the water, whose errors aren't in that spread.", "in_another_continuum": {"ωB97M-V in C-PCM": 0.03}}], "change_per_unit_of_pH_V": -0.059, "free_energy's_parts_kJ_per_mol, with H₂ as the reductant": {"ωB97M-V energy in a vacuum": 30.6, "ωB97M-V SMD solvation": -59.8, "B3LYP-D4 nuclear motion, with spin and symmetry": 19.2, "total with no outer waters": -10.0, "ωB97M-V change to the model with outer waters": -8.4, "total with 12 outer waters": -18.4}, "species": [{"species": "[AsO₃(OH)]²⁻", "spin": "singlet", "coordination_number": 4, "shape": "tetrahedral", "bonds_to_the_centre": [{"donor": "O", "B3LYP-D4_lengths_Å": [1.683, 1.686, 1.687], "ωB97M-V_bond_orders": [1.01, 1.01, 1.01]}, {"donor": "OH", "B3LYP-D4_lengths_Å": [1.828], "ωB97M-V_bond_orders": [0.61]}], "ωB97M-V_charges_e": {"As": 2.05, "O, on average": -1.18, "OH": -0.51}, "most_positive_proton": {"on": "O", "ωB97M-V_charge_e": 0.404, "B3LYP-D4_bond_length_Å": 0.972}, "ωB97M-V_levels_eV": {"highest filled": -9.317, "lowest empty": 0.99}, "ωB97M-V_dipole_D": 4.78, "ωB97M-V_SMD_solvation_energy_kJ_per_mol": -1001.5, "CCSD_T1_diagnostic": 0.0177, "B3LYP-D4_zero_point_energy_kJ_per_mol": 56.1, "symmetry_number": 3, "searched": {"relaxations by the learned potential": 264, "constitutions ranked by DFT": 7, "forms that DFT began to relax": 4}, "B3LYP-D4_harmonic_wavenumbers_cm⁻¹": "170 260 270 309 315 318 569 792 813 821 981 3765", "B3LYP-D4_atoms_Å": "As 0.000 0.000 0.000; O 0.823 0.377 -1.419; O -0.951 -1.390 -0.096; O -0.788 1.306 0.720; O 1.385 -0.420 1.116; H 1.030 -0.641 1.993", "its_clusters_with_outer_waters": [{"hydrogen_bonds_given_to_the_outer_waters": 1, "hydrogen_bonds_taken_from_them": 9, "ωB97M-V_charge_on_them_e": -0.65, "B3LYP-D4_bonds_to_the_centre_Å": {"O": [1.685, 1.692, 1.695], "OH": [1.783]}, "ωB97M-V_chemical_potential_less_that_with_no_outer_waters_kJ_per_mol": -49.0}, {"hydrogen_bonds_given_to_the_outer_waters": 1, "hydrogen_bonds_taken_from_them": 8, "ωB97M-V_charge_on_them_e": -0.64, "B3LYP-D4_bonds_to_the_centre_Å": {"O": [1.687, 1.694, 1.697], "OH": [1.77]}, "ωB97M-V_chemical_potential_less_that_with_no_outer_waters_kJ_per_mol": -49.6}, {"hydrogen_bonds_given_to_the_outer_waters": 1, "hydrogen_bonds_taken_from_them": 8, "ωB97M-V_charge_on_them_e": -0.61, "B3LYP-D4_bonds_to_the_centre_Å": {"O": [1.684, 1.698, 1.698], "OH": [1.769]}, "ωB97M-V_chemical_potential_less_that_with_no_outer_waters_kJ_per_mol": -55.3}], "the_first_cluster's_B3LYP-D4_atoms_Å": "As 0.000 0.000 0.000; O 1.003 0.468 -1.270; O -0.905 -1.385 -0.371; O -0.950 1.266 0.600; O 1.126 -0.472 1.300; H 0.613 -0.816 2.087; O 2.892 -1.348 -1.736; H 3.281 -1.195 -2.610; H 2.188 -0.642 -1.625; O -2.258 -1.394 -2.742; H -1.709 -2.030 -3.246; H -1.795 -1.335 -1.869; O 0.872 3.301 1.100; H 0.178 2.622 0.903; H 1.669 2.959 0.633; O -1.179 1.362 3.339; H -0.410 1.908 3.615; H -1.111 1.340 2.351; O 2.932 2.129 -0.389; H 2.214 1.560 -0.782; H 3.451 1.473 0.117; O 0.783 -3.212 -1.501; H 0.159 -2.584 -1.051; H 1.596 -2.675 -1.624; O -0.447 -3.255 -3.934; H 0.037 -3.307 -3.068; H -0.835 -4.134 -4.058; O 1.118 2.918 3.772; H 1.093 3.126 2.799; H 0.963 3.766 4.216; O -2.433 -2.132 1.652; H -2.744 -3.041 1.529; H -1.860 -1.922 0.854; O 3.858 -0.393 0.770; H 3.767 -0.771 -0.130; H 2.933 -0.432 1.100; O -0.418 -1.270 3.378; H -0.725 -0.339 3.514; H -1.152 -1.688 2.872; O -3.564 0.435 0.938; H -2.649 0.771 0.775; H -3.407 -0.483 1.231"}, {"species": "[AsO₂(OH)]²⁻", "spin": "singlet", "coordination_number": 3, "shape": "trigonal pyramidal", "bonds_to_the_centre": [{"donor": "O", "B3LYP-D4_lengths_Å": [1.737, 1.741], "ωB97M-V_bond_orders": [1.01, 1.0]}, {"donor": "OH", "B3LYP-D4_lengths_Å": [1.961], "ωB97M-V_bond_orders": [0.56]}], "ωB97M-V_charges_e": {"As": 1.13, "OH": -0.61, "O, on average": -1.26}, "most_positive_proton": {"on": "O", "ωB97M-V_charge_e": 0.37, "B3LYP-D4_bond_length_Å": 0.971}, "ωB97M-V_levels_eV": {"highest filled": -7.696, "lowest empty": 1.669}, "ωB97M-V_dipole_D": 8.07, "ωB97M-V_SMD_solvation_energy_kJ_per_mol": -1030.5, "CCSD_T1_diagnostic": 0.0233, "B3LYP-D4_zero_point_energy_kJ_per_mol": 44.6, "symmetry_number": 1, "searched": {"relaxations by the learned potential": 264, "constitutions ranked by DFT": 7, "forms that DFT began to relax": 8}, "B3LYP-D4_harmonic_wavenumbers_cm⁻¹": "177 256 287 336 386 671 730 847 3769", "B3LYP-D4_atoms_Å": "As 0.000 0.000 0.000; O -0.494 1.811 -0.567; O 0.590 -0.601 -1.524; O -1.637 -0.571 0.092; H 0.327 2.320 -0.657", "its_clusters_with_outer_waters": [{"hydrogen_bonds_given_to_the_outer_waters": 1, "hydrogen_bonds_taken_from_them": 8, "ωB97M-V_charge_on_them_e": -0.81, "B3LYP-D4_bonds_to_the_centre_Å": {"O": [1.752, 1.765], "OH": [1.913]}, "ωB97M-V_chemical_potential_less_that_with_no_outer_waters_kJ_per_mol": -67.5}, {"hydrogen_bonds_given_to_the_outer_waters": 1, "hydrogen_bonds_taken_from_them": 8, "ωB97M-V_charge_on_them_e": -0.83, "B3LYP-D4_bonds_to_the_centre_Å": {"O": [1.756, 1.756], "OH": [1.911]}, "ωB97M-V_chemical_potential_less_that_with_no_outer_waters_kJ_per_mol": -68.2}, {"hydrogen_bonds_given_to_the_outer_waters": 1, "hydrogen_bonds_taken_from_them": 8, "ωB97M-V_charge_on_them_e": -0.79, "B3LYP-D4_bonds_to_the_centre_Å": {"O": [1.753, 1.775], "OH": [1.895]}, "ωB97M-V_chemical_potential_less_that_with_no_outer_waters_kJ_per_mol": -70.3}], "the_first_cluster's_B3LYP-D4_atoms_Å": "As 0.000 0.000 0.000; O -0.013 1.906 -0.170; O 0.603 -0.388 -1.612; O -1.732 -0.192 -0.184; H 0.925 2.207 -0.120; O -2.357 -2.766 -0.638; H -1.742 -2.935 -1.377; H -2.156 -1.812 -0.418; O -2.943 0.840 -2.275; H -2.385 1.623 -2.474; H -2.484 0.441 -1.469; O 3.215 0.220 -1.562; H 2.253 -0.065 -1.586; H 3.394 0.531 -2.476; O -2.477 -1.177 -4.068; H -2.666 -0.433 -3.438; H -1.781 -1.707 -3.614; O 2.740 2.515 -0.158; H 2.945 3.259 -0.745; H 2.979 1.704 -0.681; O -0.841 0.022 -5.855; H -1.489 -0.449 -5.263; H -0.380 -0.684 -6.334; O 0.661 1.125 -3.795; H 0.160 0.685 -4.521; H 0.582 0.535 -2.983; O -3.286 0.656 1.744; H -2.693 0.305 1.002; H -4.153 0.787 1.333; O 3.331 1.241 -4.196; H 2.338 1.202 -4.145; H 3.575 0.581 -4.862; O -1.702 2.988 1.727; H -2.335 2.241 1.812; H -1.056 2.653 1.059; O -0.444 -2.496 -2.729; H 0.008 -1.699 -2.288; H 0.246 -2.966 -3.218; O -1.017 2.918 -2.502; H -0.436 2.404 -3.107; H -0.693 2.620 -1.613"}], "run_times": ["a search by a learned potential (OrbMol-v2, with a cheap continuum), with single points by B3LYP-D4 in C-PCM water in PySCF, 3 runs (3 to 12 atoms): 18 to 77 s each on 8 vCPUs (AMD EPYC).", "relaxation of the likeliest forms by B3LYP-D4 in C-PCM water, in PySCF, 4 runs (3 to 8 atoms): 17 to 316 s each on 4 vCPUs (AMD EPYC, Intel Xeon).", "a search by a learned potential (OrbMol-v2, with a cheap continuum), with single points and forces by B3LYP-D4 in C-PCM water in PySCF, 2 runs (11 to 12 atoms): 61 to 98 s each on 8 vCPUs (AMD EPYC).", "vibrations by B3LYP-D4 in C-PCM water, in PySCF, 4 runs (2 to 6 atoms): 5 to 37 s each on 4 vCPUs (AMD EPYC).", "def2-TZVPD single points in PySCF, in four functionals in SMD water, and in ωB97M-V also in C-PCM and a vacuum, 5 runs (2 to 6 atoms): 5 to 94 s each on 4 vCPUs (AMD EPYC).", "a search for forms with more bound waters by a learned potential (OrbMol-v2, with a cheap continuum), with single points by B3LYP-D4 in C-PCM water in PySCF, 2 runs (8 to 12 atoms): 21 to 43 s each on 8 vCPUs (AMD EPYC).", "a search of outer waters by a learned potential (OrbMol-v2, with a cheap continuum), 6 runs (41 to 42 atoms): 604 to 849 s each on 32 vCPUs (AMD EPYC).", "relaxation with outer waters by B3LYP-D4 in C-PCM water, in PySCF, 6 runs (41 to 42 atoms): 483 to 1,326 s each on 16 vCPUs (AMD EPYC, Intel Xeon).", "vibrations with outer waters by B3LYP-D4 in C-PCM water, in PySCF, 6 runs (41 to 42 atoms): 1,257 to 2,249 s each on 32 vCPUs (AMD EPYC, Intel Xeon).", "def2-TZVPD single points in PySCF, in three functionals in SMD water, 6 runs (41 to 42 atoms): 494 to 662 s each on 16 vCPUs (AMD EPYC, Intel Xeon).", "relaxation by B3LYP-D4 in C-PCM water, in PySCF (2 atoms): 17 s on 4 vCPUs (AMD EPYC)."]}